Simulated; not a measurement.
{"formula": "C13H15Fe2O6PS2", "space_group": "P-1", "property": "magnetic ground state among collinear orders", "method": {"name": "r²SCAN+rVV10", "program": "dft", "known_error": "On insulators without a U in our tests, it told rightly whether a magnet has a net moment or is an antiferromagnet in 124 of 135, missed measured ordered moments by 0.4 μB on average, and gave an order to 9 of 22 that really have none. Its competing phases and elements may have used any of our builds. Put on one zero, their energies agreed within 0.13 meV per atom in nine of ten, but about one magnetic run in fifty ended in another state."}, "notes": ["In a crystal of molecules, the gap in r²SCAN+rVV10 was typically 35 to 45% narrower than by G₀W₀ in our tests."], "values": {"magnetic_order": "none", "kind_of_order_is_decided_in_this_method": true, "net_moment_μB_per_formula_unit": 0.0}, "structure": {"cell": {"a": 8.819, "b": 10.012, "c": 10.819, "alpha": 105.65, "beta": 93.36, "gamma": 112.4}, "sites": [["Fe", "2i", 0.0621, 0.2574, 0.2816], ["Fe", "2i", 0.299, 0.1829, 0.3236], ["H", "2i", 0.0265, 0.1654, 0.8953], ["H", "2i", 0.0157, 0.6887, 0.1437], ["H", "2i", 0.0452, 0.1869, 0.7382], ["H", "2i", 0.2783, 0.8855, 0.443], ["H", "2i", 0.2787, 0.7402, 0.3057], ["H", "2i", 0.2881, 0.9244, 0.0201], ["H", "2i", 0.3041, 0.7712, 0.0659], ["H", "2i", 0.3031, 0.3048, 0.9731], ["H", "2i", 0.3139, 0.3984, 0.7642], ["H", "2i", 0.3487, 0.524, 0.6729], ["H", "2i", 0.4011, 0.5998, 0.9547], ["H", "2i", 0.4578, 0.9171, 0.3687], ["H", "2i", 0.4708, 0.9562, 0.1239], ["H", "2i", 0.4606, 0.7346, 0.8718], ["H", "2i", 0.4717, 0.6517, 0.3383], ["C", "2i", 0.0117, 0.3036, 0.4384], ["C", "2i", 0.0291, 0.6406, 0.7833], ["C", "2i", 0.0246, 0.8047, 0.1823], ["C", "2i", 0.1144, 0.9178, 0.7735], ["C", "2i", 0.2424, 0.1511, 0.4681], ["C", "2i", 0.3216, 0.8628, 0.3506], ["C", "2i", 0.3295, 0.4778, 0.1546], ["C", "2i", 0.3356, 0.8931, 0.0982], ["C", "2i", 0.3455, 0.3362, 0.0776], ["C", "2i", 0.4077, 0.4999, 0.7503], ["C", "2i", 0.4424, 0.5335, 0.2844], ["C", "2i", 0.4728, 0.6332, 0.881], ["C", "2i", 0.4934, 0.7883, 0.6521], ["P", "2i", 0.2411, 0.9373, 0.2396], ["O", "2i", 0.0135, 0.661, 0.4576], ["O", "2i", 0.1008, 0.5823, 0.8234], ["O", "2i", 0.2029, 0.1241, 0.5618], ["O", "2i", 0.2347, 0.0281, 0.8066], ["O", "2i", 0.244, 0.5355, 0.1186], ["O", "2i", 0.3568, 0.7743, 0.6324], ["S", "2i", 0.1972, 0.1756, 0.1273], ["S", "2i", 0.3237, 0.4238, 0.3877]], "relaxed_in": "r²SCAN+rVV10", "starting_structure": "a measured one from the Crystallography Open Database"}, "ground_state": {"method": "r²SCAN+rVV10", "program": "dft", "energy_above_hull_meV_per_atom": 259}, "notes_on_the_results": {"notes": ["Its volume ends 6% smaller than in the measured structure from which it began. The calculation leaves out thermal and zero-point expansion.", "No moments survive from a start with parallel spins."]}}